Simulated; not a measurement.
{"material": "Al₀.₂₅Ga₀.₇₅N/Al₀.₅Ga₀.₅N on Al₀.₂₅Ga₀.₇₅N(0001)", "family": "junctions of wurtzite nitrides and oxides", "design": {"substrate": "Al0.25Ga0.75N", "face": "0001", "first": "Al0.25Ga0.75N", "second": "Al0.5Ga0.5N"}, "junction": "Al₀.₂₅Ga₀.₇₅N/Al₀.₅Ga₀.₅N on Al₀.₂₅Ga₀.₇₅N(0001)", "substrate": "Al0.25Ga0.75N", "face": "0001", "method": "VASP. Each layer is strained to the substrate's lattice and relaxed in r²SCAN+rVV10. Its band edges are HSE06's, plus the shift that spin–orbit coupling gives the valence edge in r²SCAN. A superlattice of the two, relaxed in r²SCAN, lines them up. An alloy's conduction edge is the centre of its lowest unfolded valley.", "check_against_measurements": {"summary": "Against ten measured wurtzite junctions, all with GaN or ZnO as one side, changes in the barrier for holes were worse than predicting none. That comes from ScAlN on GaN, which missed a second-hand value (Jin et al., 2020, as quoted by Lonergan et al., 2026) by 0.79 eV. Our DFT code gives the same barrier within 0.01, and the cause is unchecked. Scandium was left out of these rules after that was seen. The other nine missed by 0.07 on average, where their measured barriers average only 0.11 and none is over 0.25, so they miss the bar too. Of four barriers for electrons, two came out at about half the measured value, and one at over twice it. Larger barriers are unchecked, and the gaps weren't scored.", "properties": {"barrier for electrons": {"bar": "missed, with only four measured junctions against the six needed, which were 0.18 eV off on barriers that average 0.33", "least_change_taken_as_resolved": "0.35 eV"}, "barrier for holes": {"bar": "missed, with an error in a change of 0.25 eV, or 0.09 without one junction with scandium, where predicting no change has 0.17 and the bar is half of that", "least_change_taken_as_resolved": "0.35 eV"}}, "failed": {"barrier for holes, counting one junction with scandium, which was then left out of the family": "an error in a change of 0.25 eV, against a bar of 0.09 and 0.17 for predicting no change"}}, "limits": "The atoms are at rest and the interfaces abrupt. Each layer is taken as coherent and uniform, whether or not it could be grown so. This method's gaps are mostly too small, by up to about 0.3 eV in cubic III–V compounds, 0.5 in cubic II–VI ones and 0.9 in ZnO, so it can close a narrow gap that is really open. On this polar face the layers' polarisation gives them fields. The barriers are the steps at the interfaces, without those. An alloy's small cell can split its top valence bands without any strain, which lifts its valence edge. The small cell also mixes the valleys, so the conduction edge can lie 0.3 eV above the cell's lowest level, and is then uncertain by about 0.1. The line-up is the mean over two cuts of the alloy's cell, of which the first is shown.", "definition": "A barrier is the step in energy that a carrier meets in passing from the first layer into the second, as the mean of the superlattice's two interfaces. For electrons it is the second layer's conduction edge less the first's, and for holes the first layer's valence edge less the second's.", "barriers_eV": {"HSE06": {"electrons": 0.29, "holes": 0.177}, "HSE06 with spin–orbit coupling": {"electrons": 0.29, "holes": 0.175}}, "alignment_as_calculated": "of type I, with both carriers in the first layer, though its smaller barrier is near enough to zero for the method's error to change the type", "fields_along_0001_in_the_superlattices_layers_MV_per_cm": [-1.6, 1.1], "first_layer": {"material": "Al0.25Ga0.75N", "cell": "one special quasirandom structure of 32 atoms", "unstrained_a_by_Vegards_law_A": 3.162, "mean_strain_in_plane_percent": 0.0, "strain_along_growth_axis_percent": 0.13, "mean_tensile_stress_in_plane_GPa": 0.3, "mean_bond_lengths_A": {"Al–N": 1.895, "Ga–N": 1.946}, "band_gap_eV": {"HSE06": 3.765, "HSE06 with spin–orbit coupling": 3.766}, "HSE06_valleys_above_conduction_edge_eV": {"Γ": [0.0], "U": [1.83, 1.83, 1.83], "K": [2.53], "M": [2.73, 2.69, 2.7]}, "r2SCAN_splitting_of_top_two_valence_bands_by_strain_and_the_cells_low_symmetry_eV": 0.014, "structure_before_relaxing": {"cell_A": [[6.324, 0.0, 0.0], [-3.162, 5.477, 0.0], [0.0, 0.0, 10.256]], "symbols": ["Al", "N", "Ga", "N", "Ga", "N", "Ga", "N", "Ga", "N", "Al", "N", "Ga", "N", "Ga", "N", "Ga", "N", "Ga", "N", "Al", "N", "Ga", "N", "Ga", "N", "Ga", "N", "Al", "N", "Ga", "N"], "positions_A": [[-0.0, 1.826, 1.282], [-0.0, 1.826, 3.205], [1.581, 0.913, 3.846], [1.581, 0.913, 0.641], [-0.0, 1.826, 6.41], [-0.0, 1.826, 8.333], [1.581, 0.913, 8.974], [1.581, 0.913, 5.769], [-1.581, 4.564, 1.282], [-1.581, 4.564, 3.205], [-0.0, 3.651, 3.846], [-0.0, 3.651, 0.641], [-1.581, 4.564, 6.41], [-1.581, 4.564, 8.333], [-0.0, 3.651, 8.974], [-0.0, 3.651, 5.769], [3.162, 1.826, 1.282], [3.162, 1.826, 3.205], [4.743, 0.913, 3.846], [4.743, 0.913, 0.641], [3.162, 1.826, 6.41], [3.162, 1.826, 8.333], [4.743, 0.913, 8.974], [4.743, 0.913, 5.769], [1.581, 4.564, 1.282], [1.581, 4.564, 3.205], [3.162, 3.651, 3.846], [3.162, 3.651, 0.641], [1.581, 4.564, 6.41], [1.581, 4.564, 8.333], [3.162, 3.651, 8.974], [3.162, 3.651, 5.769]]}, "structure_after_relaxing": {"cell_A": [[6.324, 0.0, 0.0], [-3.162, 5.477, 0.0], [0.0, 0.0, 10.269]], "symbols": ["Al", "N", "Ga", "N", "Ga", "N", "Ga", "N", "Ga", "N", "Al", "N", "Ga", "N", "Ga", "N", "Ga", "N", "Ga", "N", "Al", "N", "Ga", "N", "Ga", "N", "Ga", "N", "Al", "N", "Ga", "N"], "positions_A": [[-0.002, 1.827, 1.285], [-0.004, 1.865, 3.188], [1.575, 0.917, 3.845], [1.545, 0.932, 0.671], [0.0, 1.832, 6.403], [-0.0, 1.828, 8.344], [1.583, 0.917, 8.982], [1.615, 0.934, 5.794], [-1.58, 4.562, 1.287], [-1.55, 4.542, 3.245], [0.002, 3.646, 3.843], [0.002, 3.611, 0.665], [-1.572, 4.562, 6.402], [-1.576, 4.564, 8.35], [0.007, 3.652, 8.983], [0.036, 3.669, 5.738], [3.164, 1.825, 1.277], [3.164, 1.828, 3.218], [4.746, 0.914, 3.855], [4.779, 0.93, 0.662], [3.164, 1.825, 6.408], [3.162, 1.822, 8.302], [4.741, 0.909, 8.971], [4.71, 0.894, 5.814], [1.579, 4.564, 1.288], [1.548, 4.545, 3.239], [3.159, 3.651, 3.867], [3.159, 3.653, 0.639], [1.576, 4.562, 6.395], [1.575, 4.564, 8.292], [3.155, 3.65, 8.959], [3.128, 3.631, 5.825]]}}, "second_layer": {"material": "Al0.5Ga0.5N", "cell": "one special quasirandom structure of 32 atoms", "unstrained_a_by_Vegards_law_A": 3.142, "mean_strain_in_plane_percent": 0.64, "strain_along_growth_axis_percent": -0.18, "mean_tensile_stress_in_plane_GPa": 3.2, "mean_bond_lengths_A": {"Al–N": 1.9, "Ga–N": 1.95}, "band_gap_eV": {"HSE06": 4.232, "HSE06 with spin–orbit coupling": 4.231}, "HSE06_valleys_above_conduction_edge_eV": {"Γ": [0.0], "U": [1.54, 1.55, 1.56], "K": [2.1], "M": [2.28, 2.3, 2.32]}, "r2SCAN_splitting_of_top_two_valence_bands_by_strain_and_the_cells_low_symmetry_eV": 0.024, "structure_before_relaxing": {"cell_A": [[6.324, 0.0, 0.0], [-3.162, 5.477, 0.0], [0.0, 0.0, 10.113]], "symbols": ["Al", "N", "Al", "N", "Ga", "N", "Ga", "N", "Al", "N", "Al", "N", "Ga", "N", "Ga", "N", "Al", "N", "Ga", "N", "Al", "N", "Ga", "N", "Ga", "N", "Al", "N", "Ga", "N", "Al", "N"], "positions_A": [[-0.0, 1.826, 1.264], [-0.0, 1.826, 3.16], [1.581, 0.913, 3.793], [1.581, 0.913, 0.632], [-0.0, 1.826, 6.321], [-0.0, 1.826, 8.217], [1.581, 0.913, 8.849], [1.581, 0.913, 5.689], [-1.581, 4.564, 1.264], [-1.581, 4.564, 3.16], [-0.0, 3.651, 3.793], [-0.0, 3.651, 0.632], [-1.581, 4.564, 6.321], [-1.581, 4.564, 8.217], [-0.0, 3.651, 8.849], [-0.0, 3.651, 5.689], [3.162, 1.826, 1.264], [3.162, 1.826, 3.16], [4.743, 0.913, 3.793], [4.743, 0.913, 0.632], [3.162, 1.826, 6.321], [3.162, 1.826, 8.217], [4.743, 0.913, 8.849], [4.743, 0.913, 5.689], [1.581, 4.564, 1.264], [1.581, 4.564, 3.16], [3.162, 3.651, 3.793], [3.162, 3.651, 0.632], [1.581, 4.564, 6.321], [1.581, 4.564, 8.217], [3.162, 3.651, 8.849], [3.162, 3.651, 5.689]]}, "structure_after_relaxing": {"cell_A": [[6.324, 0.0, 0.0], [-3.162, 5.477, 0.0], [0.0, 0.0, 10.134]], "symbols": ["Al", "N", "Al", "N", "Ga", "N", "Ga", "N", "Al", "N", "Al", "N", "Ga", "N", "Ga", "N", "Al", "N", "Ga", "N", "Al", "N", "Ga", "N", "Ga", "N", "Al", "N", "Ga", "N", "Al", "N"], "positions_A": [[0.003, 1.824, 1.274], [0.034, 1.843, 3.168], [1.585, 0.913, 3.759], [1.583, 0.911, 0.711], [0.009, 1.827, 6.3], [0.005, 1.826, 8.247], [1.587, 0.914, 8.879], [1.62, 0.931, 5.661], [-1.588, 4.562, 1.272], [-1.587, 4.563, 3.178], [-0.006, 3.65, 3.759], [-0.037, 3.632, 0.699], [-1.583, 4.565, 6.301], [-1.616, 4.548, 8.259], [-0.005, 3.653, 8.879], [-0.002, 3.653, 5.65], [3.159, 1.832, 1.265], [3.126, 1.85, 3.154], [4.738, 0.92, 3.779], [4.742, 0.954, 0.693], [3.154, 1.831, 6.309], [3.155, 1.867, 8.212], [4.735, 0.92, 8.864], [4.707, 0.932, 5.73], [1.59, 4.559, 1.265], [1.586, 4.525, 3.215], [3.168, 3.646, 3.775], [3.202, 3.628, 0.632], [1.585, 4.555, 6.311], [1.614, 4.542, 8.275], [3.166, 3.644, 8.865], [3.165, 3.608, 5.667]]}}, "superlattice_before_relaxing": {"cell_A": [[6.324, 0.0, 0.0], [-3.162, 5.477, 0.0], [0.0, 0.0, 30.604]], "symbols": ["Al", "N", "Ga", "N", "Ga", "N", "Ga", "N", "Ga", "N", "Al", "N", "Ga", "N", "Ga", "N", "Ga", "N", "Ga", "N", "Al", "N", "Ga", "N", "Ga", "N", "Ga", "N", "Al", "N", "Ga", "N", "Al", "N", "Ga", "N", "Ga", "N", "Al", "N", "Ga", "N", "Ga", "N", "Ga", "N", "Ga", "N", "Al", "N", "Al", "N", "Ga", "N", "Ga", "N", "Al", "N", "Al", "N", "Ga", "N", "Ga", "N", "Al", "N", "Ga", "N", "Al", "N", "Ga", "N", "Ga", "N", "Al", "N", "Ga", "N", "Al", "N", "Al", "N", "Al", "N", "Al", "N", "Al", "N", "Al", "N", "Ga", "N", "Ga", "N", "Al", "N"], "positions_A": [[-0.002, 1.827, 1.285], [-0.004, 1.865, 3.188], [1.575, 0.917, 3.845], [1.545, 0.932, 0.671], [0.0, 1.832, 6.403], [-0.0, 1.828, 8.344], [1.583, 0.917, 8.982], [1.615, 0.934, 5.794], [-1.58, 4.562, 1.287], [-1.55, 4.542, 3.245], [0.002, 3.646, 3.843], [0.002, 3.611, 0.665], [-1.572, 4.562, 6.402], [-1.576, 4.564, 8.35], [0.007, 3.652, 8.983], [0.036, 3.669, 5.738], [3.164, 1.825, 1.277], [3.164, 1.828, 3.218], [4.746, 0.914, 3.855], [4.779, 0.93, 0.662], [3.164, 1.825, 6.408], [3.162, 1.822, 8.302], [4.741, 0.909, 8.971], [4.71, 0.894, 5.814], [1.579, 4.564, 1.288], [1.548, 4.545, 3.239], [3.159, 3.651, 3.867], [3.159, 3.653, 0.639], [1.576, 4.562, 6.395], [1.575, 4.564, 8.292], [3.155, 3.65, 8.959], [3.128, 3.631, 5.825], [-0.002, 1.827, 11.554], [-0.004, 1.865, 13.457], [1.575, 0.917, 14.114], [1.545, 0.932, 10.94], [-1.58, 4.562, 11.556], [-1.55, 4.542, 13.514], [0.002, 3.646, 14.112], [0.002, 3.611, 10.934], [3.164, 1.825, 11.546], [3.164, 1.828, 13.487], [4.746, 0.914, 14.124], [4.779, 0.93, 10.931], [1.579, 4.564, 11.558], [1.548, 4.545, 13.508], [3.159, 3.651, 14.136], [3.159, 3.653, 10.908], [0.003, 1.824, 16.677], [0.034, 1.843, 18.571], [1.585, 0.913, 19.163], [1.583, 0.911, 16.115], [0.009, 1.827, 21.704], [0.005, 1.826, 23.65], [1.587, 0.914, 24.283], [1.62, 0.931, 21.065], [-1.588, 4.562, 16.675], [-1.587, 4.563, 18.581], [-0.006, 3.65, 19.163], [-0.037, 3.632, 16.103], [-1.583, 4.565, 21.705], [-1.616, 4.548, 23.663], [-0.005, 3.653, 24.282], [-0.002, 3.653, 21.054], [3.159, 1.832, 16.668], [3.126, 1.85, 18.558], [4.738, 0.92, 19.183], [4.742, 0.954, 16.097], [3.154, 1.831, 21.713], [3.155, 1.867, 23.616], [4.735, 0.92, 24.268], [4.707, 0.932, 21.134], [1.59, 4.559, 16.668], [1.586, 4.525, 18.619], [3.168, 3.646, 19.178], [3.202, 3.628, 16.035], [1.585, 4.555, 21.714], [1.614, 4.542, 23.678], [3.166, 3.644, 24.269], [3.165, 3.608, 21.071], [0.003, 1.824, 26.811], [0.034, 1.843, 28.705], [1.585, 0.913, 29.297], [1.583, 0.911, 26.249], [-1.588, 4.562, 26.809], [-1.587, 4.563, 28.715], [-0.006, 3.65, 29.297], [-0.037, 3.632, 26.237], [3.159, 1.832, 26.802], [3.126, 1.85, 28.692], [4.738, 0.92, 29.316], [4.742, 0.954, 26.231], [1.59, 4.559, 26.802], [1.586, 4.525, 28.752], [3.168, 3.646, 29.312], [3.202, 3.628, 26.169]]}, "superlattice_after_relaxing": {"cell_A": [[6.324, 0.0, 0.0], [-3.162, 5.477, 0.0], [0.0, 0.0, 30.604]], "symbols": ["Al", "N", "Ga", "N", "Ga", "N", "Ga", "N", "Ga", "N", "Al", "N", "Ga", "N", "Ga", "N", "Ga", "N", "Ga", "N", "Al", "N", "Ga", "N", "Ga", "N", "Ga", "N", "Al", "N", "Ga", "N", "Al", "N", "Ga", "N", "Ga", "N", "Al", "N", "Ga", "N", "Ga", "N", "Ga", "N", "Ga", "N", "Al", "N", "Al", "N", "Ga", "N", "Ga", "N", "Al", "N", "Al", "N", "Ga", "N", "Ga", "N", "Al", "N", "Ga", "N", "Al", "N", "Ga", "N", "Ga", "N", "Al", "N", "Ga", "N", "Al", "N", "Al", "N", "Al", "N", "Al", "N", "Al", "N", "Al", "N", "Ga", "N", "Ga", "N", "Al", "N"], "positions_A": [[0.005, 1.831, 1.267], [0.001, 1.867, 3.175], [1.576, 0.916, 3.832], [1.542, 0.93, 0.62], [-0.001, 1.832, 6.389], [0.0, 1.829, 8.338], [1.584, 0.919, 8.974], [1.616, 0.934, 5.786], [-1.579, 4.562, 1.264], [-1.549, 4.543, 3.229], [0.003, 3.646, 3.828], [-0.005, 3.608, 0.616], [-1.572, 4.561, 6.391], [-1.575, 4.565, 8.346], [0.009, 3.653, 8.977], [0.037, 3.67, 5.727], [3.154, 1.827, 1.26], [3.161, 1.829, 3.205], [4.747, 0.914, 3.832], [4.779, 0.933, 0.68], [3.166, 1.825, 6.396], [3.164, 1.823, 8.297], [4.742, 0.909, 8.967], [4.71, 0.894, 5.799], [1.576, 4.554, 1.264], [1.548, 4.542, 3.222], [3.159, 3.652, 3.852], [3.165, 3.652, 0.607], [1.576, 4.563, 6.383], [1.577, 4.566, 8.285], [3.156, 3.651, 8.956], [3.129, 3.631, 5.815], [0.001, 1.829, 11.553], [0.002, 1.868, 13.461], [1.573, 0.916, 14.132], [1.546, 0.934, 10.938], [-1.577, 4.565, 11.554], [-1.545, 4.547, 13.515], [-0.004, 3.643, 14.125], [0.004, 3.613, 10.936], [3.163, 1.825, 11.549], [3.161, 1.825, 13.499], [4.752, 0.921, 14.132], [4.78, 0.93, 10.936], [1.578, 4.565, 11.569], [1.546, 4.546, 13.533], [3.168, 3.653, 14.137], [3.159, 3.654, 10.914], [0.003, 1.831, 16.67], [0.034, 1.848, 18.567], [1.584, 0.913, 19.166], [1.577, 0.912, 16.103], [0.008, 1.825, 21.714], [0.004, 1.825, 23.66], [1.588, 0.914, 24.293], [1.618, 0.931, 21.068], [-1.577, 4.562, 16.671], [-1.58, 4.563, 18.579], [-0.007, 3.65, 19.176], [-0.04, 3.626, 16.031], [-1.586, 4.564, 21.712], [-1.618, 4.547, 23.671], [-0.006, 3.653, 24.291], [-0.003, 3.652, 21.063], [3.157, 1.826, 16.669], [3.126, 1.845, 18.558], [4.738, 0.92, 19.184], [4.745, 0.954, 16.093], [3.154, 1.831, 21.716], [3.155, 1.868, 23.621], [4.733, 0.92, 24.281], [4.707, 0.932, 21.137], [1.573, 4.557, 16.668], [1.579, 4.524, 18.619], [3.168, 3.645, 19.172], [3.198, 3.632, 16.09], [1.586, 4.554, 21.722], [1.616, 4.542, 23.687], [3.165, 3.643, 24.283], [3.165, 3.608, 21.068], [0.004, 1.825, 26.823], [0.036, 1.845, 28.711], [1.576, 0.912, 29.321], [1.584, 0.91, 26.261], [-1.586, 4.561, 26.826], [-1.583, 4.563, 28.732], [-0.008, 3.644, 29.325], [-0.038, 3.631, 26.245], [3.158, 1.83, 26.825], [3.126, 1.847, 28.72], [4.747, 0.92, 29.336], [4.74, 0.954, 26.245], [1.587, 4.558, 26.82], [1.581, 4.523, 28.77], [3.168, 3.649, 29.327], [3.201, 3.626, 26.186]]}, "run_times": ["r²SCAN+rVV10 relaxation of a strained layer in VASP, 2 runs (32 atoms): 1,199 to 1,325 s each on 16 vCPUs (AMD EPYC).", "r²SCAN and HSE06 levels of a strained layer in VASP, 2 runs (32 atoms): 2,667 to 2,895 s each on 16 vCPUs (AMD EPYC).", "r²SCAN levels of a strained layer, without and with spin–orbit coupling, in VASP, 2 runs (32 atoms): 797 to 918 s each on 16 vCPUs (AMD EPYC).", "r²SCAN relaxation of the superlattice in VASP, 2 runs (96 atoms): 1,105 to 1,196 s each on 60 vCPUs (AMD EPYC)."]}